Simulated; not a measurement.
{"formula": "TiNiSn", "space_group": "F-43m", "property": "sound speeds, the Debye temperature, and rough estimates of the thermal conductivity", "method": {"name": "Christoffel's equation for sound, starting from the crystal as relaxed in vdW-DF3-opt2", "program": "VASP 6.6.1", "run_in": "vdW-DF3-opt2", "by_quantity": ["Debye temperature, longitudinal speed of sound, transverse speed of sound: vdW-DF3-opt2, from the elastic constants"], "in_general": "The elastic constants, from strained cells in the ground state's own method, give the speeds and the Debye temperature. Cahill's model gives the conductivity of a glass, and Slack's formula a rough one for the crystal, with no scattering calculated and the anharmonicity guessed from Poisson's ratio. In our test on 51 measured crystals, with r²SCAN's elastic constants, Slack's was typically off by a factor of 2.6, either way. The ground state's own program gives the stresses. Our own scripts fit the elastic constants to them, and apply the published formulas."}, "values": {"longitudinal_sound_speed_of_a_polycrystal_in_km/s": 5.57, "shear_sound_speed_of_a_polycrystal_in_km/s": 3.11, "Debye_mean_of_the_sound_speeds_in_km/s": 3.46, "highest_sound_speed_in_any_direction_in_km/s": 5.64, "lowest_sound_speed_in_any_direction_in_km/s": 3.04, "acoustic_impedance_of_a_polycrystal_in_MRayl": 40.4, "Debye_temperature_from_the_elastic_constants_in_K": 399, "least_lattice_thermal_conductivity_at_300_K_by_Cahill's_model_in_W/(m_K)": 0.88, "lattice_thermal_conductivity_at_300_K_by_Slack's_formula_in_W/(m_K)": 23.7}, "structure": {"cell": {"a": 5.906}, "sites": [["Ti", "4a", 0, 0, 0], ["Ni", "4c", 0.25, 0.25, 0.25], ["Sn", "4b", 0.5, 0.5, 0.5]], "relaxed_in": "vdW-DF3-opt2", "starting_structure": "a calculated one from the Materials Project"}, "notes_on_the_results": {"notes": ["Sound, from the elastic constants by VASP's vdW-DF3-opt2: in a polycrystal 5.57 km/s lengthwise and 3.11 in shear, from a bulk modulus of 132 GPa, a shear modulus of 70.1 GPa and a density of 7.26 g/cm³. Its acoustic impedance is 40.4 MRayl.", "The three waves' speeds in km/s are 5.64, 3.04 and 3.04 along a. Over all directions they range from 3.04 to 5.64.", "Debye temperature: 399 K, from a mean speed of 3.46 km/s, which is over the single crystal's directions and weights the slowest waves most.", "Cahill's model gives 0.88 W/(m K) at 300 K for the conductivity that its lattice would have as a glass, which is roughly the least that it could have.", "Slack's formula gives 24 W/(m K) at 300 K, for 3 atoms in the primitive cell and a Grüneisen parameter of 1.62, which is only guessed from Poisson's ratio, 0.27. No scattering of phonons was calculated."]}, "run_times": {"this_calculation": ["The learned potential PET-OMat, finite-difference Hessian to precondition DFT's relaxation, 2 runs (3 atoms): 9 to 11 s each on 4 vCPUs (AMD EPYC).", "VASP, vdW-DF3-opt2 relaxation in a fixed cell for the elastic constants, 2 runs (3 atoms, 18×18×18 k-mesh): 6.3 min (2 steps) and 7.5 min (3 steps) on 16 vCPUs.", "Together these used 3.7 vCPU-hours."]}}